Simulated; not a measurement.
{"formula": "Sc6GaP2S3", "space_group": "C2/m", "property": "relaxed structure and formation energy", "method": {"name": "r²SCAN", "program": "dft", "known_error": "On compounds other than oxides and halides in our tests, it missed measured formation enthalpies by 0.06 eV per atom and volumes by 1.6% on average. Its competing phases and elements may have used any of our builds. Put on one zero, their energies agreed within 0.13 meV per atom in nine of ten, but about one magnetic run in fifty ended in another state."}, "notes": ["A learned potential took the relaxation's first steps, and DFT finished it. No distortion of lower symmetry was looked for, except any that an order of spins or orbitals brings, so the crystal may be unstable against one.", "The hull is built from a list of measured and predicted phases of these elements, in the same method. Most of those were relaxed by a learned potential and then loosely by DFT, which in a few left the potential's cell as it was.", "In our tests the cohesive energies of 22 transition metals missed by 0.4 eV per atom on average, and a compound carries its elements' errors in proportion.", "The states at the Fermi level are averaged over about 0.1 eV.", "A label such as Sc1 counts that element's sites, in the structure's order.", "Our list of phases has no other structure of this formula, so none was compared."], "structure": {"cell": {"a": 16.427, "b": 3.695, "c": 7.602, "beta": 103.89}, "sites": [["Sc", "4i", 0.1671, 0, 0.0884], ["Sc", "4i", 0.1706, 0, 0.5772], ["Sc", "4i", 0.4995, 0, 0.743], ["Ga", "2a", 0, 0, 0], ["P", "4i", 0.3336, 0, 0.6665], ["S", "2c", 0, 0, 0.5], ["S", "4i", 0.3318, 0, 0.169]], "relaxed_in": "r²SCAN", "before_relaxation": {"source": "a calculated one from the Alexandria database", "space_group": "C2/m", "cell": {"a": 16.422, "b": 3.704, "c": 7.599, "beta": 103.98}, "sites": [["Sc", "4i", 0.1685, 0, 0.0886], ["Sc", "4i", 0.1706, 0, 0.5768], ["Sc", "4i", 0.4997, 0, 0.7405], ["Ga", "2a", 0, 0, 0], ["P", "4i", 0.3339, 0, 0.6675], ["S", "2c", 0, 0, 0.5], ["S", "4i", 0.3323, 0, 0.1691]]}}, "values": {"formation_energy_eV_per_atom": -1.74, "energy_above_hull_meV_per_atom": 45, "cohesive_energy_eV_per_atom": 5.29, "band_gap_eV": 0.0, "states_at_fermi_level_per_eV_per_atom": 0.27, "unenhanced_sommerfeld_coefficient_mJ_per_K2_per_mol_of_atoms": 0.65, "density_g_per_cm3": 3.69, "volume_Å3_per_atom": 18.66, "magnetic_order": "none", "dimensions_of_bonding": 3, "is_polar": false, "nearest_neighbours_Å": {"Sc–P": 2.6, "Sc–S": 2.61, "Sc–Ga": 2.67}, "neighbours": {"Sc1": "2 P at 2.63 Å, 3 S (1 at 2.63 and 2 at 2.69 Å), 1 Ga at 2.67 Å and 12 Sc at 3.69 to 3.90 Å", "Sc2": "3 P (1 at 2.60 and 2 at 2.61 Å), 3 S (2 at 2.68 and 1 at 2.72 Å) and 12 Sc at 3.61 to 3.90 Å [ScP₃S₃ octahedron]", "Sc3": "3 S (2 at 2.61 and 1 at 2.69 Å), 1 P at 2.65 Å, 2 Ga at 2.69 Å and 12 Sc at 3.69 to 3.90 Å", "Ga": "6 Sc (2 at 2.67 and 4 at 2.69 Å) [octahedron, angles 87 to 93°]", "P": "6 Sc at 2.60 to 2.65 Å", "S1": "6 Sc (4 at 2.61 and 2 at 2.72 Å)", "S2": "6 Sc (1 at 2.63, 2 at 2.68 and 3 at 2.69 Å)"}, "shortest_distances_of_other_pairs_Å": {"Ga–Ga": 3.69}, "lowest_mixture_of_other_formulas": [{"formula": "Sc2PS", "space_group": "R-3m", "share_of_atoms": 0.667, "formation_energy_eV_per_atom": -1.966, "structure_is_by_analogy": true}, {"formula": "Sc2GaS", "space_group": "Cmcm", "share_of_atoms": 0.333, "formation_energy_eV_per_atom": -1.424, "structure_is_from": "Alexandria"}], "energy_above_that_mixture_meV_per_atom": 45}, "notes_on_the_results": {"notes": ["Through its 2 P and 3 S, Sc1 shares edges with 8 Sc, and corners with 9 Sc (Sc–P/S–Sc 90 to 179°). Through its 3 P and 3 S, Sc2 shares edges with 12 Sc, and corners with 6 Sc (Sc–P/S–Sc 178 to 180°). Through its 1 P and 3 S, Sc3 shares edges with 5 Sc, and corners with 10 Sc (Sc–S/P–Sc 90 to 180°). That count leaves out Ga.", "The formation energy is relative to hcp Sc (ferromagnetic in r²SCAN, unlike the real metal; the moments lower that metal by about 40 meV per Sc atom), α-Ga, black P (measured enthalpies usually start from red P or else from white P, which lies higher) and orthorhombic S₈.", "No lower state came from starting with parallel spins."]}, "run_times": {"relaxation_and_ground_state": ["The learned potential PET-MAD, first guess at the structure, which DFT may not use (12 atoms): 11 s on 4 vCPUs (AMD EPYC).", "r²SCAN single point, 2 runs (12 atoms): 16 s (36 k-points, spin-polarised) and 16 s (160 k-points, light settings) on 4 vCPUs (AMD EPYC).", "r²SCAN single point, 3 runs (12 atoms): from 7 s (160 k-points, spin-polarised, light settings) to 15 s (450 k-points) on 16 vCPUs (AMD EPYC), summing to 31 s.", "r²SCAN relaxation, 2 runs (12 atoms): 21 s (200 k-points, 6 steps) and 22 s (450 k-points, 4 steps) on 16 vCPUs (AMD EPYC).", "r²SCAN single point with band energies (12 atoms, 225 k-points, bands at 282 k-points): 15 s on 16 vCPUs (AMD EPYC).", "Together these used 27 vCPU-minutes."]}}